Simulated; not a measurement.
{"formula": "Sc4CoPt3", "space_group": "Pmmm", "property": "electric field gradients and quadrupole couplings", "method": {"name": "r²SCAN", "program": "dft", "known_error": "These runs use the DFT code's usual PAW data, as the ground state did."}, "notes": ["The gradients are for atoms at rest. Vzz is the tensor's principal value of largest size. A coupling is the size of eQVzz/h, for the isotope's tabulated quadrupole moment Q (Stone, IAEA, INDC(NDS)-0833, 2021). A site's number counts its element's sites in the structure's order.", "Spin–orbit coupling is left out, which can move the gradients at and beside Pt. In our tests it moved some heavy elements' by next to nothing, and Bi's in Bi₂Se₃ by over half.", "The gradients are those of the magnetic state, whose order, uneven filling of the orbitals or slight distortion can give a site a gradient or an asymmetry that the structure's symmetry forbids. Where it makes a site's atoms differ, the largest is given. An NQR line leaves out the hyperfine field of that order, which would split it.", "The remaining notes are on the crystal's structure and ground state.", "r²SCAN puts the magnetic metals Cr, Fe and Co too low in energy beside many of their compounds, so one that has been made can seem unstable, most of all where that element is among its competing phases.", "r²SCAN can give a metal moments that are too large, or that the real one lacks, and can choose the wrong order."], "caution": "Some of these results are doubtful; see the notes after them.", "values": {"sites": {"Sc1": {"Vzz_1e21_V_per_m2": -0.81, "asymmetry": 0.96, "isotope": "45Sc", "quadrupole_coupling_size_MHz": 4.3, "highest_NQR_line_MHz": 0.831}, "Sc2": {"Vzz_1e21_V_per_m2": -0.75, "asymmetry": 0.64, "isotope": "45Sc", "quadrupole_coupling_size_MHz": 4.0, "highest_NQR_line_MHz": 0.819}, "Sc3": {"Vzz_1e21_V_per_m2": 0.49, "asymmetry": 0.19, "isotope": "45Sc", "quadrupole_coupling_size_MHz": 2.61, "highest_NQR_line_MHz": 0.558}, "Co": {"Vzz_1e21_V_per_m2": -2.99, "asymmetry": 0.07, "isotope": "59Co", "quadrupole_coupling_size_MHz": 30.3, "highest_NQR_line_MHz": 6.5}, "Pt1": {"Vzz_1e21_V_per_m2": 5.8, "asymmetry": 0.51, "Vzz_axis": "along a"}, "Pt2": {"Vzz_1e21_V_per_m2": 7.72, "asymmetry": 0.1, "Vzz_axis": "along a"}}}, "structure": {"cell": {"a": 3.316, "b": 4.565, "c": 9.122}, "sites": [["Sc", "1a", 0, 0, 0], ["Sc", "1c", 0, 0, 0.5], ["Sc", "2r", 0, 0.5, 0.2436], ["Co", "1f", 0.5, 0.5, 0], ["Pt", "1h", 0.5, 0.5, 0.5], ["Pt", "2s", 0.5, 0, 0.2494]], "relaxed_in": "r²SCAN", "starting_structure": "a calculated one from the Alexandria database"}, "ground_state": {"method": "r²SCAN", "program": "dft", "energy_above_hull_meV_per_atom": 8, "magnetic_order": "antiferromagnetic"}, "notes_on_the_results": {"notes": ["At Pt2, a coarser mesh of k-points changes the gradient by 8%.", "By Löwdin's projections in the DFT code, Pt1's d orbitals hold 9.03 electrons, and dxy + dx²−y² − (dxz + dyz)/2 − dz² is −0.04, with z along the axis of Vzz; Pt2's d orbitals hold 9.02 electrons, and dxy + dx²−y² − (dxz + dyz)/2 − dz² is −0.03, with z along the axis of Vzz. These counts move charge from anions to cations, so they compare only between sites with like neighbours, and to about 0.03 electron. A positive imbalance makes Vzz more positive, but uneven p orbitals, which aren't counted, often outweigh it.", "The gradient at Pt1 and Pt2 is what is left of large parts that cancel.", "At Sc1, Sc2, Sc3 and Co, a coarser mesh of k-points may change the gradient by up to a quarter, or by 0.04 × 10²¹ V/m² where it is small.", "We haven't compared a gradient at Pt1 and Pt2 with measurement, so the known error doesn't cover it.", "Where the asymmetry is near 1, Vzz's sign and axis say little."]}, "run_times": {"this_property": ["r²SCAN single point with electric field gradients (16 atoms, 720 k-points, spin-polarised): 2.0 min on 16 vCPUs (Intel Xeon).", "r²SCAN single point with electric field gradients on a coarser k-mesh as a check (16 atoms, 308 k-points, spin-polarised): 94 s on 16 vCPUs (Intel Xeon).", "r²SCAN single point (16 atoms, 320 k-points, spin-polarised): 79 s on 16 vCPUs (AMD EPYC).", "Together these used 79 vCPU-minutes."]}}